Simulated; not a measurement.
{"formula": "TlPuSe2", "space_group": "P6_3/mmc", "property": "band gap", "method": {"name": "HSE06, without phonons or spin–orbit coupling", "program": "dft", "known_error": "We have no test on such magnets, and in our tests on four magnetic dioxides of actinides HSE06 missed the measured gap by 0.3 eV on average."}, "notes": ["HSE06's band edges were sought on its k-mesh, at points where the ground state's bands lie at or near their edges, and where its own levels pointed to a narrower gap. So a place that symmetry doesn't fix is usually taken from those bands, and is only rough.", "Spin–orbit coupling, which is left out, splits a partly filled f shell, and may change this gap markedly.", "Coordinates of k are in the reciprocal axes of the conventional cell.", "The remaining notes are on the crystal's structure and ground state.", "A partly filled 5f shell has several states in r²SCAN, and a calculation can end in one that is up to 0.1 eV per atom above the lowest, with another gap and another ranking of the magnetic orders.", "r²SCAN puts the filled 5f levels of plutonium too high and the empty ones too low, so the real gap may be much wider than r²SCAN's.", "r²SCAN+rVV10 can choose the wrong magnetic order, or give one to a crystal that really has none."], "caution": "The crystal's structure or ground state is in some doubt; see the notes after the results.", "structure": {"cell": {"a": 4.251, "c": 15.289}, "sites": [["Tl", "2c", "1/3", "2/3", 0.25], ["Pu", "2a", 0, 0, 0], ["Se", "4f", "1/3", "2/3", 0.604]], "relaxed_in": "r²SCAN+rVV10", "starting_structure": "a calculated one from the Alexandria database"}, "values": {"band_gap_eV": 1.72, "gap_type": "indirect", "valence_top_at": "Γ", "conduction_bottom_at": "near k = (0.33, 0.32, 0.5)", "least_direct_gap_eV": 2.55, "least_direct_gap_at": "M", "band_gap_with_spin_orbit_eV": null}, "ground_state": {"method": "r²SCAN+rVV10", "program": "dft", "energy_above_hull_meV_per_atom": 0, "band_gap_eV": 0.27, "band_gap_with_spin_orbit_eV": 0.3, "magnetic_order": "antiferromagnetic", "kind_of_order_is_decided_in_this_method": false}, "notes_on_the_results": {"notes": ["HSE06 with spin–orbit coupling isn't set up here for magnets. The change that the coupling makes in r²SCAN+rVV10 would leave a gap of 1.75 eV, but what it does to this partly filled shell there needn't hold in HSE06.", "The remaining notes are on the crystal's structure and ground state.", "The ground state's moments on plutonium are the spins alone, without the orbital moments that spin–orbit coupling brings. The real moments on plutonium, and their order, may be quite different, or they may vanish.", "The magnetic order is undecided, since the lowest states are too close to rank with confidence.", "The gap depends on the order: in r²SCAN+rVV10 and on the same k-points, another state, with a net moment of 5.0 μB per formula unit, has a gap that is 0.11 eV narrower.", "A distortion to a lower symmetry strains the crystal by up to 0.7% and shifts atoms by up to 0.03 Å, which is averaged out in the structure that is given."]}, "run_times": {"this_property": ["HSE06 single point with band energies, 2 runs (8 atoms, 30 k-points, bands at 8 k-points, spin-polarised): 4.8 to 35 min each on 16 vCPUs (Intel Xeon).", "PBEsol+U single point, 2 runs (8 atoms, 12 k-points, spin-polarised): 11 to 21 s each on 4 vCPUs (Intel Xeon).", "PBEsol+U search for the lowest filling of the orbitals (8 atoms, 12 k-points, spin-polarised, light settings): 2.3 min on 4 vCPUs (Intel Xeon).", "Together these used 11 vCPU-hours."]}}